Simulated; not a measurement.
{"formula": "Sc4MgC2Sb", "space_group": "P-6m2", "property": "electric field gradients and quadrupole couplings", "method": {"name": "r²SCAN", "program": "dft", "known_error": "In our tests on 74 crystals, none a known magnet or with a U, 83 quadrupole couplings lay typically 10% from the measured ones, but small ones can be far off, and in four salts with nearly degenerate d orbitals Fe's Mössbauer splittings were mostly 1.6 to 3 times too large."}, "notes": ["The gradients are for atoms at rest. Vzz is the tensor's principal value of largest size. A coupling is the size of eQVzz/h, for the isotope's tabulated quadrupole moment Q (Stone, IAEA, INDC(NDS)-0833, 2021). A site's number counts its element's sites in the structure's order.", "Spin–orbit coupling is left out, which can move the gradients at and beside Sb. In our tests it moved some heavy elements' by next to nothing, and Bi's in Bi₂Se₃ by over half.", "The gradients are those of the magnetic state, whose order, uneven filling of the orbitals or slight distortion can give a site a gradient or an asymmetry that the structure's symmetry forbids. Where it makes a site's atoms differ, the largest is given. An NQR line leaves out the hyperfine field of that order, which would split it."], "caution": "Some of these results are doubtful; see the notes after them.", "structure": {"cell": {"a": 3.37, "c": 15.26}, "sites": [["Sc", "2g", 0, 0, 0.3431], ["Sc", "2h", "1/3", "2/3", 0.1847], ["Mg", "1a", 0, 0, 0], ["C", "2i", "2/3", "1/3", 0.2652], ["Sb", "1d", "1/3", "2/3", 0.5]], "relaxed_in": "r²SCAN", "starting_structure": "a calculated one from the Open Quantum Materials Database"}, "values": {"sites": {"Sc1": {"Vzz_1e21_V_per_m2": 1.53, "asymmetry": 0.0, "isotope": "45Sc", "quadrupole_coupling_size_MHz": 8.15, "highest_NQR_line_MHz": 1.75}, "Sc2": {"Vzz_1e21_V_per_m2": 0.89, "asymmetry": 0.0, "isotope": "45Sc", "quadrupole_coupling_size_MHz": 4.75, "highest_NQR_line_MHz": 1.02}, "Mg": {"Vzz_1e21_V_per_m2": -1.22, "asymmetry": 0.0, "isotope": "25Mg", "quadrupole_coupling_size_MHz": 5.87, "highest_NQR_line_MHz": 1.76}, "C": {"Vzz_1e21_V_per_m2": 0.52, "asymmetry": 0.0}, "Sb": {"Vzz_1e21_V_per_m2": -34.8, "asymmetry": 0.0, "Vzz_axis": "along c", "isotope": "121Sb", "quadrupole_coupling_size_MHz": 457, "highest_NQR_line_MHz": 137}}}, "ground_state": {"method": "r²SCAN", "program": "dft", "energy_above_hull_meV_per_atom": 63, "magnetic_order": "antiferromagnetic"}, "notes_on_the_results": {"notes": ["By Löwdin's projections, Sb's p orbital along the axis of Vzz holds 1.47 electrons, and the two across it 1.10 each on average. These counts move charge from anions to cations, so they compare only between sites with like neighbours, and to about 0.03 electron. In our tests such counts followed large changes of a gradient, but not always those of about 10%.", "At Sc1, Sc2, Mg and C, a coarser mesh of k-points may change the gradient by up to a quarter, or by 0.04 × 10²¹ V/m² where it is small.", "The remaining notes are on the crystal's structure and ground state.", "Only some starts reach its moments, and DFT often gives such a metal moments that the real one lacks, so this one's may not be real."]}, "run_times": {"this_property": ["r²SCAN single point with electric field gradients, 2 runs (8 atoms, spin-polarised): 43 s (1,805 k-points) and 1.9 min (3,456 k-points) on 16 vCPUs (AMD EPYC).", "r²SCAN single point (8 atoms, 900 k-points, spin-polarised): 32 s on 16 vCPUs (AMD EPYC).", "Together these used 50 vCPU-minutes."]}}